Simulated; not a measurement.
{"formula": "CuAu3Te2", "space_group": "R-3m", "property": "dielectric response", "method": {"name": "r²SCAN perturbation theory for the field, and r²SCAN+rVV10 finite displacements for the vibrations, at 0 K", "program": "dft", "known_error": "In our tests against measurements, in r²SCAN, electronic permittivities over 5, in transition metals' compounds, were typically 16% too high (12 crystals)."}, "notes": ["In our tests on crystals that have gaps under 1.5 eV and no Pb or Bi, the electronic permittivity was up to 40% off.", "Our six compounds of Cu had electronic permittivities 15 to 38% too high.", "The indices and the reflectance, at normal incidence, hold well below the gap and above the vibrations, and the polarisability is by Clausius and Mossotti's relation. A single permittivity is a mean over directions, and the single index and the reflectance follow from the mean electronic permittivity. The principal indices are listed lowest first, and the birefringence is their spread.", "Tensors have x along a and y in the plane of a and b, and a Born tensor is that of the atom at its site's listed position, with a row for each direction of the field.", "The listed frequencies are harmonic, at Γ and transverse, with each degenerate set given once, and a negative one is imaginary. Stability away from Γ wasn't calculated.", "The values leave out spin–orbit coupling.", "The remaining notes are on the crystal's structure and ground state.", "r²SCAN+rVV10 puts Cu's and Ag's filled d levels too high, so such a compound's gap is typically 0.6 to 1.1 eV too narrow, and can close.", "With spin–orbit coupling a gap in r²SCAN+rVV10 is usually too narrow, so it needn't be nearer the real one than the gap without."], "caution": "Some of these results are doubtful; see the notes after them.", "values": {"static_permittivity": null, "electronic_permittivity": 11.6, "ionic_permittivity": null, "refractive_index": 3.4, "principal_refractive_indices": [3.358, 3.358, 3.484], "birefringence": 0.126, "reflectance_below_the_gap": 0.298, "electronic_polarisability_Å3_per_formula_unit": 29.9, "static_permittivity_tensor": null, "electronic_permittivity_tensor": [[11.3, 0, 0], [0, 11.3, 0], [0, 0, 12.1]], "born_charges_e": [{"site": "Cu", "mean": 1.27, "tensor": [[1.19, 0, 0], [0, 1.19, 0], [0, 0, 1.42]]}, {"site": "Au", "mean": 0.05, "tensor": [[-0.59, 0, 0], [0, 0.81, 0.47], [0, 0.46, -0.08]]}, {"site": "Te", "mean": -0.7, "tensor": [[-0.77, 0, 0], [0, -0.77, 0], [0, 0, -0.58]]}], "infrared_active_frequencies_cm-1": [-17, 60, 78, 121, 147, 200, 211], "permittivity_that_each_adds": null, "other_optical_frequencies_cm-1": [16, 152, 154], "highest_polar_longitudinal_frequency_cm-1": 213}, "structure": {"cell": {"a": 7.945, "c": 8.833}, "sites": [["Cu", "3a", 0, 0, 0], ["Au", "9d", 0.5, 0, 0.5], ["Te", "6c", 0, 0, 0.3023]], "relaxed_in": "r²SCAN+rVV10", "starting_structure": "a calculated one from the Open Quantum Materials Database"}, "ground_state": {"method": "r²SCAN+rVV10", "program": "dft", "energy_above_hull_meV_per_atom": 88, "magnetic_order": "none"}, "notes_on_the_results": {"notes": ["The least direct gap is only 1.10 eV in r²SCAN+rVV10, whose gaps are usually too narrow, so the electronic permittivity and the figures that grow with it may be too large. In our tests r²SCAN's ε∞ was 7% above measurement in GaAs, but 29% in Cu₂O, whose band edge has d states.", "The static permittivity is too unsure to count as a result. A polar vibration, at 17i cm⁻¹, is too near zero to tell whether the crystal would distort, since for such a vibration a real frequency under 20 cm⁻¹ can't be told from an imaginary one. From the electrons and the real vibrations alone, the static permittivity would be 12.3 in the plane of a and b and 12.5 along c, with a mean of 12.4. That leaves out a polar vibration that came out imaginary or at zero, so a real crystal's value may be far higher for a field along that vibration's dipole.", "The lowest optical vibration's kinetic energy is 81% Au and 11% Cu, and the highest one's 38% Cu, 32% Au and 30% Te.", "The structure's symmetry forbids piezoelectricity."]}, "run_times": {"this_property": ["r²SCAN+rVV10 finite-difference Γ-point phonons with their ground state, 2 runs (6 atoms): 48 s (175 k-points) and 2.5 min (9×9×9 k-mesh) on 16 vCPUs (Intel Xeon).", "r²SCAN DFPT permittivity and Born charges with their ground state (6 atoms, 175 k-points, 648-point k-mesh for the density and further k-points of its own for the field's response): 93 s on 4 vCPUs (Intel Xeon 6975P-C).", "Together these used 60 vCPU-minutes."]}}